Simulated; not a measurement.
{"material": "amorphous SiO₂/largely crystalline HfO₂ with an oxide layer of 75% Y and 25% P", "family": "dipole layers between amorphous silica and largely crystalline hafnia", "design": {"dopant": "P", "codopant": "Y", "share": 75}, "added_cations_1e14_per_cm2": {"P": 1.81, "Y": 5.44}, "method": "Learned potentials made this structure. NEP89 quenched the two films, and PET-MAD relaxed them, and then, with every mass set to 25 u, melted the middle of the stack at 5000 K, held it at 3200 K for 4.5 ps, cooled it to 1400 K in 9 ps and then to 100 K, and relaxed it. r²SCAN at 500 eV (PAW, Γ point, dipole correction) then relaxed it for up to 12 steps, towards 0.12 eV/Å. Atoms tagged 0 stayed where the potentials put them, and those tagged 2 moved as one body. The undoped stacks' and crystalline oxides' values were calculated beforehand in the DFT code, with the same PAW files. A threshold shift is the vacuum step of a blank, which is the same stack with a layer of HfO₂, less this stack's. In trials with P alone, no chain of bonds joined the silica to the hafnia in 3 of 16 cells. The shift of such a cell is that of two separate faces with the oxide between them, and not of a bonded gate stack.", "check_against_measurements": "This method missed its check: for six elements, differences between mean shifts were 0.32 V off, where 0.25 was allowed and predicting no change gives 0.44. That supports a large change's direction, and not its size. The other quantities are unchecked. No measured shift was compared for P. Measured with Y alone, in other stacks: −0.14 V for 0.1 nm of its oxide, and −0.22 V for 0.7 nm (Zheng et al., IEEE Transactions on Electron Devices, 2022).", "limits": "There is no silicon channel, gate metal or fixed charge, and the layer was put at the interface by hand. The potentials have no explicit long-range electrostatics. PET-MAD's energies favour large dipoles more than r²SCAN's do, so it probably exaggerates differences between layers. The slab's free faces can set its gap. The melt's height is fixed by an assumed volume for each oxide, which the added thickness mostly repeats.", "note": "This is one small glass. Its step scatters from glass to glass by 0.6 to 1.2 V, depending on the layer, so only the mean of many is a prediction. A state's shares are as the DFT code divides it among the atoms, and another division would give other shares.", "zero_of_the_shifts": "The blank only adds HfO₂ to HfO₂, which should shift nothing, yet its vacuum step lies 0.26 ± 0.05 V from that of the stack with no layer, for an unknown cause. So the zero of these shifts is unsure by about that much, and those from the blank were mostly more negative than the measured ones.", "threshold_shift_of_all_cells_V": {"mean": -0.339, "standard_error": 0.076, "cells": 128, "mean_from_the_stack_with_no_layer": -0.074}, "r2SCAN": {"vacuum_step_hafnia_less_silica_eV": -1.432, "slab_gap_eV": 4.273, "highest_filled_state_shares": {"Si": 0.0, "O": 0.95, "Hf": 0.03, "P": 0.01, "Y": 0.01}, "lowest_empty_state_shares": {"Si": 0.0, "O": 0.4, "Hf": 0.6, "P": 0.0, "Y": 0.0}, "threshold_shift_V": -0.66, "largest_force_left_eV_per_angstrom": 0.108, "dopants": {"P": {"effective_coordination_number": 3.95, "oxygen_bond_angstrom": 1.535, "share_of_its_oxygens_on_Si": 0.0, "share_of_its_oxygens_on_Hf": 0.38}, "Y": {"effective_coordination_number": 5.36, "oxygen_bond_angstrom": 2.254, "share_of_its_oxygens_on_Si": 0.26, "share_of_its_oxygens_on_Hf": 0.63}}, "Si_O_Si_bridges": 45, "oxygens_on_one_Si": 6, "O_O_bonds": 0}, "structure_from_the_learned_potentials": {"cell_angstrom": [10.5, 10.5, 30.0], "elements": "Si O Si Si Si O O O O Si O O Si O O O O O Si O O Si O O Si Si O Si O Si O O O O Si O O Si O Si O O O Si Si O Si Si Si O Si O O O Si O O O O O O O O Si O O O O O Si O O O Hf Hf Hf Hf Hf Hf O Hf O Hf O O O O O Hf Hf O O O O Hf O O O Hf O O O O O Hf O O O O Hf Hf Hf Hf O O O O O O O O Hf O Hf O O O Hf O O O O Hf O O O O Hf O Hf O O Hf O O O O O O O P O O Y O O O O O Y Y Y Y O Y P", "tags": "1111011000111011111000110010011000100100011110010011110001100100001101111212212111112121222112222111121212112122121122111121122111221122222212221111111111111111111111", "positions_angstrom": [[8.521, 8.565, 11.912], [8.854, 10.15, 12.149], [6.469, 5.543, 14.499], [2.295, 7.307, 9.772], [8.864, 7.868, 6.644], [10.183, 1.992, 12.047], [1.623, 6.021, 10.517], [5.533, 2.681, 6.982], [7.373, 4.471, 6.342], [2.384, 2.802, 9.197], [3.54, 9.052, 13.077], [9.229, 3.944, 10.606], [4.839, 4.843, 12.115], [10.433, 10.126, 8.872], [4.629, 9.935, 10.78], [8.716, 1.229, 10.049], [7.277, 8.369, 10.776], [3.199, 1.619, 9.968], [8.221, 7.489, 9.752], [9.747, 3.645, 5.693], [7.304, 3.575, 8.786], [9.928, 2.061, 6.073], [5.711, 5.797, 13.085], [1.034, 9.684, 13.03], [4.35, 5.27, 9.102], [6.373, 3.944, 7.492], [2.318, 8.454, 10.906], [0.784, 9.171, 7.86], [3.167, 4.187, 8.982], [1.788, 5.667, 12.088], [0.646, 4.517, 12.365], [6.188, 0.344, 5.963], [8.029, 0.079, 7.808], [1.421, 7.861, 8.546], [0.071, 3.406, 11.296], [2.064, 2.247, 7.734], [4.922, 0.519, 8.315], [5.892, 1.972, 12.103], [10.311, 8.581, 6.723], [8.949, 4.845, 6.474], [3.718, 6.763, 9.181], [1.555, 7.038, 12.984], [9.527, 7.815, 10.763], [8.485, 4.55, 9.325], [4.601, 0.788, 9.874], [1.906, 10.106, 7.177], [2.13, 1.106, 6.601], [8.776, 1.18, 11.66], [5.07, 1.144, 6.815], [5.334, 5.141, 7.833], [4.854, 9.782, 12.416], [6.12, 9.06, 13.045], [5.71, 1.787, 10.498], [7.833, 5.927, 9.833], [7.746, 10.481, 6.202], [3.649, 1.097, 6.017], [9.071, 6.394, 5.969], [5.107, 5.044, 10.532], [5.286, 3.374, 12.578], [9.815, 1.931, 7.702], [0.899, 1.515, 5.602], [4.989, 0.864, 12.875], [9.45, 4.824, 8.031], [9.256, 0.728, 8.641], [8.181, 7.773, 8.129], [7.981, 8.925, 5.763], [3.254, 5.082, 12.413], [7.5, 1.91, 12.312], [8.751, 1.072, 5.485], [2.066, 8.604, 12.515], [5.779, 4.484, 15.571], [1.11, 3.093, 10.123], [1.98, 6.375, 20.904], [7.069, 9.181, 24.086], [4.772, 5.919, 16.731], [8.819, 6.597, 22.987], [5.317, 1.345, 22.984], [3.802, 4.912, 20.439], [5.317, 6.594, 22.988], [5.141, 6.479, 20.85], [6.824, 5.45, 20.095], [3.134, 1.069, 18.534], [7.092, 1.98, 20.232], [2.054, 2.8, 14.684], [1.816, 10.476, 24.455], [0.389, 6.191, 18.739], [0.072, 5.188, 22.507], [3.462, 6.07, 18.646], [0.068, 9.184, 24.086], [1.817, 6.595, 22.991], [0.064, 10.437, 22.502], [1.703, 1.292, 20.796], [7.994, 5.077, 14.412], [3.566, 10.432, 22.5], [0.068, 3.931, 24.088], [7.069, 2.458, 22.696], [1.815, 2.782, 24.512], [0.281, 0.675, 18.559], [9.038, 7.15, 18.431], [10.296, 3.35, 19.5], [4.407, 9.158, 19.309], [8.819, 8.032, 24.513], [5.629, 9.473, 16.704], [5.317, 10.474, 24.457], [6.618, 9.248, 18.37], [0.069, 7.714, 22.696], [2.184, 3.866, 20.023], [5.237, 1.239, 20.882], [8.816, 10.474, 24.461], [2.866, 7.819, 19.719], [8.819, 1.346, 22.986], [3.568, 9.181, 24.085], [0.061, 10.358, 20.399], [1.818, 8.035, 24.515], [1.945, 9.328, 20.62], [8.789, 5.836, 16.946], [7.07, 10.431, 22.501], [3.567, 7.707, 22.699], [3.601, 7.49, 16.359], [1.909, 8.511, 18.107], [6.206, 6.892, 15.43], [3.544, 0.309, 20.313], [0.067, 2.465, 22.693], [1.406, 2.359, 18.872], [8.877, 5.971, 20.468], [7.069, 7.708, 22.697], [8.815, 5.223, 24.458], [0.058, 9.585, 17.186], [8.879, 1.149, 20.87], [9.942, 8.858, 19.241], [5.318, 2.782, 24.51], [3.564, 5.18, 22.505], [0.284, 5.018, 20.324], [7.616, 3.641, 19.272], [7.065, 5.182, 22.502], [3.567, 2.458, 22.697], [5.316, 5.223, 24.46], [3.566, 3.93, 24.088], [8.819, 2.782, 24.514], [1.815, 1.347, 22.982], [6.944, 0.571, 18.921], [5.318, 8.033, 24.511], [7.068, 3.929, 24.086], [1.818, 5.224, 24.467], [9.446, 2.149, 14.534], [8.278, 8.808, 17.269], [3.128, 4.712, 16.144], [5.445, 3.87, 20.488], [0.867, 4.998, 15.371], [7.307, 0.722, 14.919], [1.879, 3.86, 15.732], [8.607, 7.888, 13.404], [8.349, 2.063, 16.781], [3.456, 9.673, 16.985], [9.553, 0.059, 15.689], [1.604, 10.342, 16.07], [0.036, 7.747, 16.31], [1.397, 3.229, 17.056], [6.058, 5.388, 18.153], [7.578, 4.08, 17.021], [0.796, 0.908, 14.283], [1.716, 6.507, 17.003], [7.03, 9.019, 14.946], [7.185, 7.46, 19.252], [9.655, 6.333, 14.759], [8.581, 1.32, 15.476]]}, "structure_after_r2SCAN": {"cell_angstrom": [10.5, 10.5, 30.0], "elements": "Si O Si Si Si O O O O Si O O Si O O O O O Si O O Si O O Si Si O Si O Si O O O O Si O O Si O Si O O O Si Si O Si Si Si O Si O O O Si O O O O O O O O Si O O O O O Si O O O Hf Hf Hf Hf Hf Hf O Hf O Hf O O O O O Hf Hf O O O O Hf O O O Hf O O O O O Hf O O O O Hf Hf Hf Hf O O O O O O O O Hf O Hf O O O Hf O O O O Hf O O O O Hf O Hf O O Hf O O O O O O O P O O Y O O O O O Y Y Y Y O Y P", "tags": "1111011000111011111000110010011000100100011110010011110001100100001101111212212111112121222112222111121212112122121122111121122111221122222212221111111111111111111111", "positions_angstrom": [[8.59, 8.603, 11.822], [8.865, 10.188, 12.12], [6.633, 5.553, 14.265], [2.301, 7.304, 9.751], [8.864, 7.868, 6.644], [10.194, 2.014, 11.996], [1.6, 6.036, 10.487], [5.533, 2.681, 6.982], [7.373, 4.471, 6.342], [2.384, 2.802, 9.197], [3.55, 9.081, 13.073], [9.222, 3.973, 10.601], [4.855, 4.849, 12.06], [10.433, 10.126, 8.872], [4.635, 9.948, 10.776], [8.702, 1.255, 10.03], [7.317, 8.412, 10.733], [3.192, 1.62, 9.976], [8.232, 7.494, 9.73], [9.747, 3.645, 5.693], [7.304, 3.575, 8.786], [9.928, 2.061, 6.073], [5.779, 5.848, 12.916], [1.033, 9.723, 12.861], [4.35, 5.27, 9.102], [6.373, 3.944, 7.492], [2.394, 8.444, 10.875], [0.784, 9.171, 7.86], [3.167, 4.187, 8.982], [1.803, 5.694, 12.051], [0.648, 4.559, 12.328], [6.188, 0.344, 5.963], [8.029, 0.079, 7.808], [1.421, 7.861, 8.546], [0.069, 3.441, 11.27], [2.064, 2.247, 7.734], [4.922, 0.519, 8.315], [5.892, 1.988, 12.096], [10.311, 8.581, 6.723], [8.949, 4.845, 6.474], [3.718, 6.763, 9.181], [1.565, 7.068, 12.948], [9.573, 7.84, 10.675], [8.474, 4.564, 9.318], [4.6, 0.796, 9.871], [1.906, 10.106, 7.177], [2.13, 1.106, 6.601], [8.773, 1.218, 11.635], [5.07, 1.144, 6.815], [5.334, 5.141, 7.833], [4.879, 9.788, 12.404], [6.154, 9.068, 12.994], [5.707, 1.793, 10.494], [7.825, 5.94, 9.834], [7.746, 10.481, 6.202], [3.649, 1.097, 6.017], [9.071, 6.394, 5.969], [5.14, 5.008, 10.486], [5.262, 3.383, 12.561], [9.815, 1.931, 7.702], [0.899, 1.515, 5.602], [5.007, 0.87, 12.876], [9.45, 4.824, 8.031], [9.256, 0.728, 8.641], [8.181, 7.773, 8.129], [7.981, 8.925, 5.763], [3.278, 5.132, 12.357], [7.504, 1.956, 12.288], [8.751, 1.072, 5.485], [2.097, 8.629, 12.463], [5.931, 4.478, 15.309], [1.105, 3.111, 10.105], [2.189, 6.362, 20.555], [7.269, 9.177, 23.731], [4.935, 5.917, 16.462], [9.019, 6.593, 22.632], [5.516, 1.341, 22.63], [4.017, 4.903, 20.095], [5.517, 6.59, 22.634], [5.318, 6.482, 20.499], [7.037, 5.437, 19.792], [3.327, 1.038, 18.183], [7.286, 1.968, 19.908], [2.219, 2.852, 14.296], [2.016, 10.472, 24.101], [0.599, 6.157, 18.388], [0.272, 5.184, 22.153], [3.655, 6.092, 18.291], [0.268, 9.18, 23.732], [2.017, 6.591, 22.637], [0.264, 10.434, 22.148], [1.902, 1.294, 20.45], [8.133, 5.05, 14.088], [3.766, 10.429, 22.146], [0.268, 3.928, 23.734], [7.269, 2.454, 22.342], [2.015, 2.778, 24.158], [0.466, 0.664, 18.239], [9.247, 7.13, 18.12], [10.502, 3.336, 19.156], [4.628, 9.138, 19.027], [9.019, 8.029, 24.159], [5.814, 9.418, 16.474], [5.517, 10.47, 24.103], [6.773, 9.202, 18.147], [0.269, 7.71, 22.342], [2.408, 3.867, 19.618], [5.426, 1.232, 20.541], [9.016, 10.47, 24.107], [3.074, 7.815, 19.394], [9.019, 1.342, 22.632], [3.768, 9.177, 23.73], [0.258, 10.349, 20.066], [2.017, 8.031, 24.16], [2.149, 9.327, 20.269], [8.947, 5.794, 16.659], [7.27, 10.427, 22.146], [3.767, 7.704, 22.345], [3.789, 7.48, 15.999], [2.123, 8.519, 17.769], [6.445, 6.876, 15.234], [3.743, 0.302, 19.966], [0.267, 2.462, 22.339], [1.604, 2.34, 18.53], [9.107, 5.954, 20.132], [7.269, 7.704, 22.343], [9.015, 5.22, 24.104], [0.27, 9.57, 16.904], [9.077, 1.142, 20.529], [10.168, 8.824, 18.937], [5.518, 2.778, 24.156], [3.764, 5.177, 22.15], [0.5, 4.998, 19.973], [7.819, 3.65, 18.982], [7.265, 5.178, 22.148], [3.767, 2.455, 22.343], [5.516, 5.219, 24.106], [3.766, 3.926, 23.734], [9.019, 2.778, 24.16], [2.015, 1.343, 22.628], [7.131, 0.53, 18.639], [5.518, 8.029, 24.157], [7.268, 3.926, 23.732], [2.017, 5.221, 24.113], [9.545, 2.227, 14.446], [8.427, 8.785, 17.013], [3.292, 4.678, 15.864], [5.639, 3.849, 20.188], [1.034, 4.991, 15.104], [7.431, 0.753, 14.798], [2.052, 3.849, 15.408], [8.705, 7.89, 13.281], [8.49, 2.024, 16.685], [3.654, 9.666, 16.617], [9.692, 0.077, 15.478], [1.77, 10.338, 15.759], [0.164, 7.721, 16.063], [1.565, 3.111, 16.668], [6.222, 5.357, 17.879], [7.722, 4.056, 16.744], [0.896, 0.979, 14.082], [1.91, 6.527, 16.661], [7.249, 9.027, 14.81], [7.389, 7.414, 18.977], [9.784, 6.297, 14.521], [8.709, 1.335, 15.353]]}, "run_times": ["melt and quench of 2 cells with the learned potential PET-MAD, 64 runs (166 atoms): 2,109 to 5,119 s each on 4 vCPUs (AMD EPYC, Intel Xeon).", "r²SCAN relaxation, 128 runs (166 atoms): 110 to 1,414 s each on 16 vCPUs (AMD EPYC, Intel Xeon).", "HSE06 single point, 4 runs (166 atoms): 738 to 1,141 s each on 16 vCPUs (Intel Xeon)."]}